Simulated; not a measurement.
{"formula": "Ag7AsS6", "space_group": "P2_13", "property": "the gap and the moments in a hybrid functional", "method": {"name": "a hybrid functional, starting from the crystal as relaxed in r²SCAN", "program": "dft", "settings": {"hybrid": "PBE0"}, "run_in": "PBE0", "as_run": ["The DFT code calculated the crystal as relaxed in r²SCAN, with no atom moved, in PBE0, which has 25% exact exchange at every range, with the rest of exchange and correlation from PBE."], "in_general": "Bands and any moments are made self-consistent in the hybrid from the ground state's magnetic order, with atoms held and without spin–orbit coupling. The less a crystal screens, the more exact exchange it needs. In our tests against 125 nonmagnetic solids' measured gaps, HSE06 was mostly nearer where PBE0 gave under 5 eV, which averaged 0.5 too wide. PBE0 was nearer above. Beyond 6.5 eV both fell short. The DFT code gives the levels and the moments, and our own scripts find the band edges among them."}, "notes": ["The DFT code calculated the crystal as relaxed in r²SCAN, with no atom moved, in PBE0, which has 25% exact exchange at every range, with the rest of exchange and correlation from PBE."], "structure": {"cell": {"a": 10.51}, "sites": [["Ag", "4a", 0.349, 0.349, 0.349], ["Ag", "12b", 0.0126, 0.2792, 0.0097], ["Ag", "12b", 0.0742, 0.8998, 0.7353], ["As", "4a", 0.7482, 0.7482, 0.7482], ["S", "4a", 0.217, 0.217, 0.217], ["S", "4a", 0.4819, 0.4819, 0.4819], ["S", "4a", 0.8691, 0.8691, 0.8691], ["S", "12b", 0.1294, 0.1219, 0.8631]], "relaxed_in": "r²SCAN", "starting_structure": "a measured one from the Crystallography Open Database"}, "values": {"band_gap_by_PBE0_in_eV": 2.18}, "notes_on_the_results": {"notes": ["Band gap (PBE0): 2.18 eV, direct, at Γ. r²SCAN's own gap is 0.83 eV, and direct."]}, "run_times": {"this_calculation": ["PBE0 single point (56 atoms, 4 k-points): 57 s on 32 vCPUs (Intel Xeon).", "PBE0 single point with band energies (56 atoms, 4 k-points, bands at 3 k-points): 98 s on 32 vCPUs (AMD EPYC).", "Together these used 83 vCPU-minutes."]}}